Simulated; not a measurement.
{"property": "formation energy and charge levels of a defect in a 2D semiconductor or insulator", "host": "monolayer SnS (puckered)", "formula": "SnS", "defect": "an adatom of N", "symbol": "N_ad", "series": ["Adatoms on monolayer SnS, with what is put in changing", "Monolayers with N as an adatom, with the host changing"], "method": "Plane-wave PAW DFT in our DFT code, on a free-standing monolayer that repeats only in its plane, with no symmetry and no vibrations. r²SCAN+rVV10 made 89 rough relaxations in a cell of 48 sites at one k-point, from different sites, remade bonds, random moves and net spins, and from the lowest neutral shapes among 120 relaxations in a learned potential. The search had no starts from the learned potential PET-MAD. In 3,051 other cases its starts gave a neutral form over 0.1 eV (4% of a typical gap) below the other first starts' in 1.0%, and such a form of another defect in 2.4%. That test covered only neutral states. r²SCAN+rVV10 relaxed the lowest few at each charge in the main cell of 100 sites at Γ, and HSE06, which has no dispersion here, relaxed the lowest few of those, and each charge's shape at the next. r²SCAN+rVV10 also tried HSE06's lowest. rev-vdW-DF2 relaxed only r²SCAN+rVV10's lowest, or failing that HSE06's. Each of these three functionals has its own lattice, which is held. Forces were brought under 0.025 eV/Å. The charges from −2 to +2 were tried. The screened hybrid is a single point on HSE06's structure. It is r²SCAN with a share of exact exchange that follows the sheet's calculated screening, from 10% at short range to 100% at long range. Spin–orbit coupling is only in the values that name it, which are single points with any moment along the normal. Each listed charge's lowest state in the main cell was tested by our DFT code's search for lower electronic states. A charged cell is corrected to a lone defect by our own form of the dielectric-slab correction (after Komsa and others, Phys. Rev. X 4, 031044), with r²SCAN+rVV10's static polarisabilities and the far atoms' potentials.", "lab_check_and_known_error": "This kind missed its lab check for levels, sites and ionisation energies, and passed it for the type of doping. The levels were measured by tunnelling in Mo and W dichalcogenides on substrates, while these sheets are free, and are themselves uncertain by 0.1 to 0.35 eV. With spin–orbit shifts added, HSE06's one-electron levels missed 21 measured depths by 0.30 eV on average (14% of the gap, against a mark of 10%), mostly by being shallower, and ordered 87% of clearly different pairs rightly. Its charge transition levels missed 12 by 0.29 eV (15%), the screened hybrid's by 0.27 (14%), and both ordered only 55% rightly. HSE06 had the measured type of doping in 24 of 26 cases, and the site, shape or spin in 10 of 14, some of them measured on thicker crystals, and two hosts' ionisation energies missed by 3% on average. Before doubtful measurements were set aside those were 25 of 29, 10 of 15 and, for three hosts, 6%. No formation energy was checked against a measurement. In r²SCAN+rVV10, and mostly in Mo and W dichalcogenides, a cell about twice as large moved formation energies and levels by 0.02 eV on average (under 1% of the mean energy or gap), though a shallow carrier's can move by 0.2. In that functional VASP repeated 49 formation energies to 0.02 eV on average (0.7% of their mean size), and 99 levels to under 0.01 eV (0.3% of the gap). In 59 cases from across this kind, a search with three times the starts found an HSE06 state that was over 0.1 eV lower (4% of a typical gap) at 10 of 195 charges, by up to 0.85 eV, though at none in a Mo or W dichalcogenide.", "definitions": "A defect counts as named while its guests stay near their sites and no other atom leaves its own by most of a bond. Other defects of the same atoms, such as swaps, weren't searched in full. Charge transition levels are thermodynamic, between the lowest shapes and spins found at each charge, and include the weakly screened energy of charging a sheet in vacuum. Of the band gaps, only the screened hybrid's and G₀W₀'s have that energy too, so a level just beyond another method's edge (a negative depth) can be inside a free sheet's gap. The screened hybrid's depths can be a few tenths of an eV too large, as its gap is mostly wider than G₀W₀'s and lacks spin–orbit coupling. A substrate or a dielectric would narrow the gap, and make donors and acceptors shallower. A carrier spreads over the cell if its mean weight on the outer half of the atoms is over 60% of that on all. A charge that is only such a carrier isn't counted, and a method that doesn't hold a charge has no value for its levels. A defect that is positive at mid-gap acts as a donor, and one that is negative as an acceptor, while a neutral one may still be a deep trap. There two charges are given where a level lies within 0.1 eV, and a neutral defect's spread carrier counts as given up. The screening length is 2π times the in-plane polarisability. One-electron levels are Kohn–Sham eigenvalues above that method's valence band, aligned by the far atoms with no charge correction. They're among the ten bands on either side of the last filled one, less those that spread over the cell. Without spin or spin–orbit coupling each holds two electrons. HSE06's solid reservoirs have r²SCAN+rVV10's cells, which are scaled to its own minimum unless they hold layers, chains or molecules. In a limit that is rich in one of the host's elements, the monolayer sets the other's, and no further compound is considered. A method in which the monolayer is unstable against its elements has no such limits. Heights count from the bent sheet, and nearest atoms are in Å from the defect's middle, with z along the normal. Moments are Hirshfeld's. A small v is a vacancy.", "notes": ["N_ad(+2) bends or strains the whole cell, so its energy depends on the cell's size.", "N_ad(+2) fits the model of its charge poorly, so its correction is less sure.", "In r²SCAN+rVV10 the level to the charge -2 lies well inside the conduction band, and isn't listed.", "In the screened hybrid the charge +2 isn't listed as stable, since it's the lowest only at Fermi levels where the perfect sheet itself traps carriers, or within 0.05 eV of those."], "host_values": {"lattice_constants_Å": {"HSE06": [3.965, 4.439], "r²SCAN+rVV10": [3.959, 4.353], "rev-vdW-DF2": [4.053, 4.243]}, "bonds_in_HSE06_Å": {"Sn–S": [2.57, 2.66]}, "band_gap_eV": {"HSE06": 2.23, "screened hybrid": 3.08, "r²SCAN+rVV10": 1.87, "rev-vdW-DF2": 1.51, "r²SCAN+rVV10 with spin–orbit coupling": 1.79, "G₀W₀ from r²SCAN, on HSE06's structure": 3.07}, "valence_band_from_the_vacuum_eV": {"HSE06": -5.21, "screened hybrid": -5.67, "r²SCAN+rVV10": -4.95, "rev-vdW-DF2": -4.79, "r²SCAN+rVV10 with spin–orbit coupling": -4.96}, "static_screening_length_in_r²SCAN+rVV10_Å": 79.6, "carriers_trapped_by_the_perfect_sheet": {"about": "In the same cells and methods, the sheet with no defect was searched for a pair of holes or of electrons that traps itself, from joined atoms and broken bonds, and in HSE06 for a single carrier, from a few distortions. A positive depth means that they are lower trapped than in the band, and a negative one that the state is metastable. No barrier to trapping was calculated, and none of this was checked against a measurement.", "states": [{"carriers": "an electron", "structure_in_HSE06": "Of the host's atoms, these have drawn together: S–Sn from 3.37 to 2.67 Å. Of the host's atoms, these have drawn apart: S–Sn from 2.66 to 3.12 Å, S–Sn from 2.66 to 3.15 Å and S–Sn from 2.66 to 3.26 Å. The sheet bends by 0.3 Å across the cell. The largest moment is 0.31 μB, on Sn.", "transition": "(0/-1)", "below_the_conduction_band_eV": {"HSE06": -0.44, "screened hybrid": -0.01}}, {"carriers": "two electrons", "structure_in_HSE06": "Of the host's atoms, these have drawn together: S–Sn from 3.37 to 2.61 Å, S–Sn from 3.37 to 2.69 Å, S–Sn from 3.37 to 2.75 Å and Sn–Sn from 4.16 to 3.01 Å. Of the host's atoms, these have drawn apart: S–Sn from 2.66 to 3.18 Å, S–Sn from 2.66 to 3.24 Å and S–Sn from 2.66 to 3.52 Å. The sheet bends by 0.4 Å across the cell.", "transition": "(0/-2)", "below_the_conduction_band_eV": {"HSE06": -0.16, "screened hybrid": 0.28, "r²SCAN+rVV10": -0.3}}, {"carriers": "a hole", "structure_in_HSE06": "No bond is made or broken. The sheet bends by 0.2 Å across the cell. The largest moment is 0.32 μB, on Sn.", "transition": "(+1/0)", "above_the_valence_band_eV": {"HSE06": -0.15, "screened hybrid": 0.23}}, {"carriers": "two holes", "structure_in_HSE06": "Of the host's atoms, these have drawn together: S–Sn from 3.37 to 2.60 Å (×2). Of the host's atoms, these have drawn apart: S–Sn from 2.66 to 3.47 Å (×2). The sheet bends by 0.5 Å across the cell.", "transition": "(+2/0)", "above_the_valence_band_eV": {"HSE06": -0.08, "screened hybrid": 0.26, "r²SCAN+rVV10": -0.36}}]}, "formation_energy_eV_per_formula_unit": {"HSE06": -0.82, "r²SCAN+rVV10": -0.77, "rev-vdW-DF2": -0.83}}, "formation_energy_when_neutral_eV": {"from N₂ gas": {"HSE06": 2.6, "r²SCAN+rVV10": 2.25, "rev-vdW-DF2": 2.12}}, "energy_released_as_the_free_neutral_atom_joins_the_sheet_eV": {"HSE06": 2.3, "r²SCAN+rVV10": 2.55, "rev-vdW-DF2": 3.03}, "charge_with_the_Fermi_level_at_mid_gap": {"HSE06": "-1", "screened hybrid": "-1", "r²SCAN+rVV10": "-1", "rev-vdW-DF2": "-1"}, "charges_stable_within_the_gap": {"HSE06": [1, -1], "screened hybrid": [1, -1]}, "charge_transition_levels": [{"transition": "(+2/+1)", "caution": "Some of these results are doubtful; see the notes after them.", "from_the_vacuum_eV": {"HSE06": -5.59, "screened hybrid": -5.64, "r²SCAN+rVV10": -5.55, "r²SCAN+rVV10 with spin–orbit coupling": -5.56}, "above_the_valence_band_eV": {"HSE06": -0.38, "screened hybrid": 0.03, "r²SCAN+rVV10": -0.59, "r²SCAN+rVV10 with spin–orbit coupling": -0.6}, "below_the_conduction_band_eV": {"HSE06": 2.61, "screened hybrid": 3.05, "r²SCAN+rVV10": 2.46, "r²SCAN+rVV10 with spin–orbit coupling": 2.38}, "notes_on_the_results": {"caution": ["In HSE06 and the screened hybrid the perfect sheet's own level for trapped holes is deeper than this one or within 0.2 eV of it, so in this step the defect holds them little better, if at all. At the charge +2 the carrier is lower when spread over the cell in HSE06 and r²SCAN+rVV10, where a higher state that holds it is counted."]}}, {"transition": "(+1/0)", "from_the_vacuum_eV": {"HSE06": -4.32, "screened hybrid": -4.47, "r²SCAN+rVV10": -4.45, "rev-vdW-DF2": -4.48, "r²SCAN+rVV10 with spin–orbit coupling": -4.46}, "above_the_valence_band_eV": {"HSE06": 0.89, "screened hybrid": 1.21, "r²SCAN+rVV10": 0.51, "rev-vdW-DF2": 0.31, "r²SCAN+rVV10 with spin–orbit coupling": 0.51}, "below_the_conduction_band_eV": {"HSE06": 1.34, "screened hybrid": 1.88, "r²SCAN+rVV10": 1.36, "rev-vdW-DF2": 1.2, "r²SCAN+rVV10 with spin–orbit coupling": 1.28}, "notes_on_the_results": {"caution": ["In HSE06 the charge 0 is never the lowest (negative U)."]}}, {"transition": "(0/-1)", "from_the_vacuum_eV": {"HSE06": -4.45, "screened hybrid": -4.51, "r²SCAN+rVV10": -4.38, "rev-vdW-DF2": -4.29, "r²SCAN+rVV10 with spin–orbit coupling": -4.4}, "above_the_valence_band_eV": {"HSE06": 0.76, "screened hybrid": 1.16, "r²SCAN+rVV10": 0.57, "rev-vdW-DF2": 0.5, "r²SCAN+rVV10 with spin–orbit coupling": 0.56}, "below_the_conduction_band_eV": {"HSE06": 1.48, "screened hybrid": 1.92, "r²SCAN+rVV10": 1.3, "rev-vdW-DF2": 1.01, "r²SCAN+rVV10 with spin–orbit coupling": 1.22}, "notes_on_the_results": {"caution": ["In HSE06 the charge 0 is never the lowest (negative U)."]}}, {"transition": "(+1/-1)", "from_the_vacuum_eV": {"HSE06": -4.39, "screened hybrid": -4.49, "r²SCAN+rVV10": -4.41, "rev-vdW-DF2": -4.39, "r²SCAN+rVV10 with spin–orbit coupling": -4.43}, "above_the_valence_band_eV": {"HSE06": 0.82, "screened hybrid": 1.18, "r²SCAN+rVV10": 0.54, "rev-vdW-DF2": 0.41, "r²SCAN+rVV10 with spin–orbit coupling": 0.54}, "below_the_conduction_band_eV": {"HSE06": 1.41, "screened hybrid": 1.9, "r²SCAN+rVV10": 1.33, "rev-vdW-DF2": 1.1, "r²SCAN+rVV10 with spin–orbit coupling": 1.25}}], "agreement_of_the_methods": "HSE06, r²SCAN+rVV10 and rev-vdW-DF2 agree on the sign of the formation energy from the elements, and span 0.48 eV, or 18% of the largest. HSE06, screened hybrid, r²SCAN+rVV10 and rev-vdW-DF2 agree on its charge at mid-gap. From the vacuum, the 3 functionals' (+2/+1) levels span 0.09 eV, or 4% of HSE06's gap. From the vacuum, the 4 functionals' (+1/0) levels span 0.16 eV, or 7% of HSE06's gap. From the vacuum, the 4 functionals' (0/-1) levels span 0.22 eV, or 10% of HSE06's gap. From the vacuum, the 4 functionals' (+1/-1) levels span 0.10 eV, or 4% of HSE06's gap.", "states": [{"charge": 2, "method": "HSE06", "net_spin_μB": 1, "structure": "One N lies 0.15 Å beyond the sheet's outer plane of atoms, with 1 S at 1.66 Å and 2 Sn at 2.12 and 2.22 Å. Of the host's atoms, these have drawn together: S–Sn from 3.37 to 2.62 Å and S–Sn from 3.37 to 2.78 Å. Of the host's atoms, these have drawn apart: S–Sn from 2.66 to 3.65 Å. The sheet bends by 0.6 Å across the cell.", "largest_moments_μB": ["Sn 0.36", "S 0.20", "N 0.10"], "Bader_charges_e": ["N -1.38"], "one_electron_levels_in_the_gap_eV": {"HSE06": ["0.04: up, filled, 53% on S, 40% on Sn, 7% on N", "1.96: up, empty, 52% on Sn, 42% on S, 6% on N", "1.00: down, empty, 47% on Sn, 45% on S, 8% on N", "2.05: down, empty, 53% on Sn, 41% on S, 7% on N"], "r²SCAN+rVV10 with spin–orbit coupling": ["0.50: empty", "1.43: empty", "1.51: empty"]}, "charge_correction_eV": 2.01, "nearest_atoms": ["N 0.00 0.00 1.11", "S -0.14 1.45 0.32", "Sn 1.69 -1.10 0.44", "Sn -1.81 -1.26 0.83", "S -0.03 -3.05 0.70", "S 3.32 0.93 0.76", "S -2.08 -0.76 -1.61", "Sn -0.26 0.99 -2.30", "S 1.68 -0.78 -1.97", "Sn 1.85 3.10 1.15", "Sn -2.21 3.20 1.22"]}, {"charge": 1, "method": "HSE06", "net_spin_μB": 0, "structure": "One N lies 0.17 Å beyond the sheet's outer plane of atoms, with 1 S at 1.66 Å and 2 Sn at 2.08 and 2.21 Å. Of the host's atoms, these have drawn together: S–Sn from 3.37 to 2.67 Å. Of the host's atoms, these have drawn apart: S–Sn from 2.66 to 3.36 Å and S–Sn from 2.66 to 3.56 Å. The sheet bends by 0.3 Å across the cell.", "Bader_charges_e": ["N -1.42"], "one_electron_levels_in_the_gap_eV": {"HSE06": ["1.97: empty, 54% on Sn, 41% on S, 5% on N"], "r²SCAN+rVV10 with spin–orbit coupling": ["1.45 (×2): empty"]}, "charge_correction_eV": 0.5, "nearest_atoms": ["N 0.00 0.00 -1.34", "S 0.24 1.43 -0.53", "Sn -1.60 -1.11 -0.59", "Sn 1.85 -1.20 -1.47", "S 0.10 -3.06 -0.93", "S -3.25 0.97 -0.82", "S 2.26 -0.85 1.12", "Sn 0.55 0.86 2.04", "Sn -1.74 3.10 -1.25", "S -1.52 -0.80 1.83"], "next_states_found": [{"higher_by_eV": {"HSE06": 0.06}, "net_spin_μB": 0, "structure": "One N lies 0.22 Å beyond the sheet's outer plane of atoms, with 1 S at 1.66 Å and 2 Sn at 2.07 and 2.25 Å. Of the host's atoms, these have drawn apart: S–Sn from 2.66 to 3.30 Å. The sheet bends by 0.3 Å across the cell."}, {"higher_by_eV": {"HSE06": 0.21}, "net_spin_μB": 0, "structure": "One N lies 0.21 Å beyond the sheet's outer plane of atoms, with 1 S at 1.68 Å and 2 Sn at 2.07 and 2.18 Å. Of the host's atoms, these have drawn apart: S–Sn from 2.66 to 3.12 Å. The sheet bends by 0.2 Å across the cell."}]}, {"charge": 0, "method": "HSE06", "net_spin_μB": 1, "structure": "One N lies 0.26 Å beyond the sheet's outer plane of atoms, with 1 S at 1.64 Å and 2 Sn at 2.20 Å. Of the host's atoms, these have drawn apart: S–Sn from 2.66 to 3.27 Å.", "largest_moments_μB": ["Sn 0.26", "N 0.21", "S 0.14", "S 0.07", "Sn 0.06", "S 0.05"], "Bader_charges_e": ["N -1.42"], "one_electron_levels_in_the_gap_eV": {"HSE06": ["0.21: up, filled, 45% on S, 41% on Sn, 14% on N", "1.13: down, empty, 44% on Sn, 39% on S, 17% on N"], "r²SCAN+rVV10 with spin–orbit coupling": ["0.14: filled", "0.62: empty"]}, "nearest_atoms": ["N 0.00 0.00 -1.65", "S 0.06 1.37 -0.75", "Sn -1.72 -1.31 -1.28", "Sn 1.81 -1.26 -1.58", "S 0.05 -3.21 -1.19", "S 2.04 -0.92 1.00", "S -1.80 -0.90 1.23", "Sn 0.18 0.71 1.79", "Sn -1.95 3.14 -1.42", "Sn 2.19 3.16 -1.44"], "next_states_found": [{"higher_by_eV": {"HSE06": 0.22}, "net_spin_μB": 1, "structure": "One N lies 0.27 Å beyond the sheet's outer plane of atoms, with 1 S at 1.65 Å and 2 Sn at 2.16 and 2.19 Å. Of the host's atoms, these have drawn apart: S–Sn from 2.66 to 3.21 Å. The sheet bends by 0.2 Å across the cell."}]}, {"charge": -1, "method": "HSE06", "net_spin_μB": 0, "structure": "One N lies 0.26 Å beyond the sheet's outer plane of atoms, with 1 S at 1.64 Å and 2 Sn at 2.16 Å. Of the host's atoms, these have drawn apart: S–Sn from 2.66 to 3.38 Å (×2). The sheet bends by 0.2 Å across the cell.", "Bader_charges_e": ["N -1.51"], "one_electron_levels_in_the_gap_eV": {"HSE06": ["0.16: filled, 44% on Sn, 41% on S, 15% on N"], "r²SCAN+rVV10 with spin–orbit coupling": ["0.16 (×2): filled"]}, "charge_correction_eV": 0.5, "nearest_atoms": ["N 0.00 0.00 1.84", "S 0.00 1.36 0.91", "Sn 1.76 -1.25 1.78", "Sn -1.76 -1.25 1.78", "S 0.00 -3.25 1.38", "S 1.94 -0.97 -0.83", "S -1.95 -0.97 -0.83", "Sn 0.00 0.59 -1.59", "Sn 2.04 3.11 1.53", "Sn -2.04 3.11 1.53"], "next_states_found": [{"higher_by_eV": {"HSE06": 0.22}, "net_spin_μB": 0, "structure": "One N lies 0.28 Å beyond the sheet's outer plane of atoms, with 1 S at 1.65 Å and 2 Sn at 2.15 Å. Of the host's atoms, these have drawn apart: S–Sn from 2.66 to 3.22 Å and S–Sn from 2.66 to 3.38 Å. The sheet bends by 0.3 Å across the cell."}]}], "lowest_neutral_shapes_of_the_search": [{"method": "r²SCAN+rVV10, roughly, in the small cell", "above_the_lowest_eV": 0.0, "net_spin_μB": 1, "structure": "One N lies 0.28 Å beyond the sheet's outer plane of atoms, with 1 S at 1.64 Å and 2 Sn at 2.21 Å."}, {"method": "r²SCAN+rVV10, roughly, in the small cell", "above_the_lowest_eV": 0.26, "net_spin_μB": 1, "structure": "One N lies 0.26 Å beyond the sheet's outer plane of atoms, with 1 S at 1.62 Å and 2 Sn at 2.20 Å. Of the host's atoms, these have drawn apart: S–Sn from 2.67 to 3.22 Å (×2)."}, {"method": "r²SCAN+rVV10, roughly, in the small cell", "above_the_lowest_eV": 0.27, "net_spin_μB": 1, "structure": "One N lies 0.27 Å beyond the sheet's outer plane of atoms, with 1 S at 1.64 Å and 2 Sn at 2.16 and 2.22 Å. Of the host's atoms, these have drawn apart: S–Sn from 2.67 to 3.20 Å."}, {"method": "r²SCAN+rVV10, roughly, in the small cell", "above_the_lowest_eV": 1.04, "net_spin_μB": 1, "structure": "One Sn lies 0.72 Å outwards and 1.00 Å sideways from a site of Sn, with 1 N at 2.16 Å and 2 S at 2.65 Å. From it, that site's other neighbours are 1 S at 3.26 Å. One N lies 1.23 Å beyond the sheet's outer plane of atoms, bridging two atoms, with 2 Sn at 2.01 and 2.16 Å."}], "run_times": ["r²SCAN+rVV10 single point in our DFT code (48 atoms): 20 s on 4 vCPUs (AMD EPYC).", "r²SCAN+rVV10 rough relaxations of the search, up to eight in turn, in our DFT code, 16 runs (49 atoms): 63 to 4,372 s each on 4 vCPUs (AMD EPYC 9755).", "relaxations with a learned potential, and not DFT (49 atoms): 8 s on one shared H100.", "r²SCAN+rVV10 single point in our DFT code, 6 runs (100 to 101 atoms): 44 to 223 s each on 16 vCPUs (AMD EPYC, AMD EPYC 9755).", "r²SCAN+rVV10 relaxation in our DFT code, 13 runs (101 atoms): 155 to 1,441 s each on 16 vCPUs (AMD EPYC 9755, Intel Xeon 6975P-C).", "HSE06 single point in our DFT code (100 atoms): 16 s on one H200.", "HSE06 relaxation in our DFT code, 17 runs (101 atoms): 15 to 39 s each on one H100.", "HSE06 search for a lower electronic state in our DFT code, 4 runs (101 atoms): 37 to 50 s each on one H100.", "r²SCAN+rVV10 search for a lower electronic state in our DFT code, 4 runs (101 atoms): 257 to 452 s each on 16 vCPUs (AMD EPYC 9755).", "screened hybrid single point in our DFT code (100 atoms): 37 s on one H200.", "screened hybrid single point with a search for a lower electronic state in our DFT code, 4 runs (101 atoms): 55 to 122 s each on one H100.", "rev-vdW-DF2 single point in our DFT code (100 atoms): 46 s on 16 vCPUs (AMD EPYC).", "rev-vdW-DF2 relaxation with a search for a lower electronic state in our DFT code, 4 runs (101 atoms): 183 to 716 s each on 16 vCPUs (AMD EPYC 9755).", "r²SCAN+rVV10 spin–orbit single point in our DFT code (100 atoms): 11 s on one H200.", "r²SCAN+rVV10 spin–orbit single point with a search for a lower electronic state in our DFT code, 4 runs (101 atoms): 13 to 39 s each on one H100."]}